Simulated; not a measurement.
{"formula": "BaCuZn", "space_group": "P-6m2", "property": "Bader charges", "method": {"name": "r²SCAN, with Bader's analysis of the density", "program": "our DFT code", "known_error": "In our tests on over 100 crystals, our DFT code's and VASP's mean charges of an element differed by 0.01 e in the median, and by about 0.3 e at most, in perchlorates, where our DFT code's match a calculation with all the electrons."}, "notes": ["A Bader charge is not an oxidation state: in a salt it's usually smaller, and in an alloy it also counts how the atoms share the space.", "Our own script averages the atoms' charges, and gives any maximum of the density on a bond between two like atoms of a non-metal or metalloid to those atoms.", "Electrons between the atoms, as in an electride, count as an atom's unless the density has a maximum there."], "values": {"mean_charges_e": {"Ba": 1.15, "Cu": -0.69, "Zn": -0.46}, "mean_basin_volumes_Å3": {"Ba": 29.2, "Cu": 24.9, "Zn": 24.9}}, "structure": {"cell": {"a": 4.46, "c": 4.589}, "sites": [["Ba", "1a", 0, 0, 0], ["Cu", "1d", "1/3", "2/3", 0.5], ["Zn", "1f", "2/3", "1/3", 0.5]], "relaxed_in": "r²SCAN", "starting_structure": "a calculated one from the Alexandria database"}, "ground_state": {"method": "r²SCAN", "program": "our DFT code", "energy_above_hull_meV_per_atom": 56, "magnetic_order": "none"}, "run_times": {"this_property": ["Our DFT code, r²SCAN single point with Bader charges (3 atoms, 15×15×15 k-mesh): 24 s on 4 vCPUs (AMD EPYC)."]}}